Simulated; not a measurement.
{"formula": "GdF3", "space_group": "Pnma", "property": "dielectric response", "method": {"name": "r²SCAN finite displacements for the vibrations and the Born charges, by forces and Berry phases, and HSE06 perturbation theory for the electronic permittivity, at 0 K, in its magnetic order", "program": "dft", "known_error": "In our tests of this method on magnetic insulators in which HSE06 gave a value, most of them with a U, the electronic permittivity was typically 5% from the measured one (12 crystals, whose mean errors reached 10%), and the static one typically 7% (15, many measured at room temperature, whose mean errors reached 21%)."}, "notes": ["Perturbation theory here doesn't take r²SCAN with spin, so the electronic permittivity is HSE06's, on the same structure.", "The indices and the reflectance, at normal incidence, hold well below the gap and above the vibrations, and the polarisability is by Clausius and Mossotti's relation. A single permittivity is a mean over directions, and the single index and the reflectance follow from the mean electronic permittivity. The principal indices are listed lowest first, and the birefringence is their spread.", "Tensors have x along a and y in the plane of a and b, and a Born tensor is that of the atom at its site's listed position, with a row for each direction of the field. An element's sites are numbered in the structure's order.", "The listed frequencies are harmonic, at Γ and transverse, with each degenerate set given once. Stability away from Γ wasn't calculated.", "The remaining notes are on the crystal's structure and ground state.", "The gap of a halide in r²SCAN is typically 25 to 35% too narrow, by our tests.", "r²SCAN can choose the wrong magnetic order, or give one to a crystal that really has none."], "caution": "The crystal's structure or ground state is in some doubt; see the notes after the results.", "values": {"static_permittivity": 10.8, "electronic_permittivity": 2.57, "ionic_permittivity": 8.23, "refractive_index": 1.6, "principal_refractive_indices": [1.583, 1.605, 1.619], "birefringence": 0.036, "reflectance_below_the_gap": 0.054, "electronic_polarisability_Å3_per_formula_unit": 4.12, "static_permittivity_tensor": [[10.0, 0, 0], [0, 9.58, 0], [0, 0, 12.8]], "electronic_permittivity_tensor": [[2.62, 0, 0], [0, 2.57, 0], [0, 0, 2.51]], "born_charges_e": [{"site": "Gd", "mean": 3.94, "tensor": [[4.08, 0, 0.28], [0, 3.99, 0], [0.17, 0, 3.74]]}, {"site": "F1", "mean": -1.3, "tensor": [[-1.47, 0, 0.21], [0, -0.72, 0], [0.23, 0, -1.7]]}, {"site": "F2", "mean": -1.32, "tensor": [[-1.31, 0.02, 0.25], [0.01, -1.63, 0.36], [0.28, 0.36, -1.02]]}], "infrared_active_frequencies_cm-1": [126, 134, 194, 208, 221, 230, 237, 249, 284, 306, 316, 347, 370, 386, 419, 477], "permittivity_that_each_adds": [0.0, 2.31, 1.55, 0.26, 2.26, 0.0, 0.01, 0.49, 0.37, 0.12, 0.35, 0.42, 0.07, 0.0, 0.02, 0.01], "other_optical_frequencies_cm-1": [88, 93, 108, 123, 124, 129, 158, 165, 177, 184, 203, 204, 205, 239, 249, 262, 269, 297, 324, 324, 326, 327, 331, 342, 354, 374, 392, 420, 495], "highest_polar_longitudinal_frequency_cm-1": 496}, "measured": ["Measured: refractive index 1.586 (at 589 nm, middle principal value).", "Measured: refractive index 1.598 (at 589 nm, greatest principal value).", "Measured: refractive index 1.601 (at 589 nm, greatest principal value).", "Measured on GdF3 (Pnma): static permittivity 9.3 (film, 64 nm, capacitance at 10 kHz).", "Measured on GdF3 (Pnma): static permittivity 8.9 (film, 45 nm, capacitance at 10 kHz)."], "structure": {"cell": {"a": 6.561, "b": 6.982, "c": 4.387}, "sites": [["Gd", "4c", 0.1314, 0.25, 0.0647], ["F", "4c", 0.4798, 0.25, 0.9199], ["F", "8d", 0.1653, 0.564, 0.8878]], "relaxed_in": "r²SCAN", "starting_structure": "a calculated one from the Open Quantum Materials Database"}, "ground_state": {"method": "r²SCAN", "program": "dft", "energy_above_hull_meV_per_atom": 0, "magnetic_order": "ferromagnetic", "kind_of_order_is_decided_in_this_method": false}, "notes_on_the_results": {"notes": ["Of the 8.23 that the ions add to the mean permittivity, 2.31 comes from the vibration at 134 cm⁻¹ (kinetic energy 74% F and 26% Gd), 2.26 from that at 221 cm⁻¹ (76% F and 24% Gd) and 1.55 from that at 194 cm⁻¹ (81% F and 19% Gd). The polar vibrations' mean frequency, weighted by what each adds and taken over inverse squares, is 184 cm⁻¹.", "The lowest optical vibration's kinetic energy is 94% Gd, and the highest one's 99% F.", "The structure's symmetry forbids piezoelectricity.", "For comparison, the crystal was relaxed again and calculated wholly in PBEsol. Its volume there is 1.4% smaller. Its gap on the k-mesh is then 4.49 eV. That gives a mean electronic permittivity of 2.93 and a static one of 12.2, with the lowest vibration at 86 cm⁻¹. That relaxation, and any run in PBEsol with phonons or Berry phases, count in this record's times, but not in its values.", "The remaining notes are on the crystal's structure and ground state.", "The magnetic order is undecided, since the lowest states are too close to rank with confidence.", "The gap depends on the order: in r²SCAN and on the same k-points, another state, with opposed spins and no net moment, has a gap that is 0.13 eV wider."]}, "run_times": {"this_property": ["r²SCAN finite-difference Γ-point phonons with their ground state (16 atoms, 48 k-points, spin-polarised): 2.1 min on 16 vCPUs (AMD EPYC).", "r²SCAN single point with Berry-phase polarisation (16 atoms, 96 k-points, spin-polarised): 31 s on 4 vCPUs (AMD EPYC).", "r²SCAN single point with Berry-phase polarisation, 14 runs (16 atoms, 96 k-points, spin-polarised): 16 to 22 s each on 16 vCPUs (AMD EPYC), summing to 4.4 min.", "HSE06 single point (16 atoms, 16 k-points, spin-polarised): 23 s on 16 vCPUs (AMD EPYC).", "HSE06 DFPT permittivity and Born charges with their ground state (16 atoms, 16 k-points, further k-points of its own for the field's response, spin-polarised): 4.0 min on 16 vCPUs (AMD EPYC).", "PBEsol single point, 2 runs (16 atoms, spin-polarised): 10 s (48 k-points) and 27 s (180 k-points) on 4 vCPUs (AMD EPYC).", "PBEsol relaxation (16 atoms, 48 k-points, spin-polarised, 9 steps): 25 s on 4 vCPUs (AMD EPYC).", "PBEsol single point with band energies, 2 runs (16 atoms, 180 k-points, spin-polarised): 13 s (bands at 25 k-points) and 18 s (bands at 89 k-points) on 16 vCPUs (AMD EPYC).", "PBEsol DFPT Γ-point phonons, permittivity and Born charges with their ground state (16 atoms, 48 k-points, further k-points of its own for the field's response, spin-polarised): 56 s on 16 vCPUs (AMD EPYC).", "Together these used 3.4 vCPU-hours."]}}